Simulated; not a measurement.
{"subject": "A step of wet etching: the Si–Si bond of SiH(SiH₃)₂–SiH₃, attacked in water by OH⁻, with 1 further water molecule", "context": "The cluster is a free molecule that stands for one site of silicon, with no lattice to hold it. The etchant is met in TMAH, KOH and ammonia baths. Clusters and etchants are crossed systematically, so this needn't be a workable etch, and one step's rate isn't a film's etch rate.", "cluster_smiles": "[SiH3][SiH:1]([SiH3])[SiH3:2]", "etchant_smiles": "[OH-:3]", "numbered_atoms": "1 is the centre, 2 leaves it, and 3 or an atom like it attacks. Protons on N, O, S and halogens are free to move, so the names are of the starting forms.", "total_charge": -1, "method": {"search": "A learned potential (OrbMol-v2), with a correction for the solvent that we fitted to DFT, searched at random for the complexes, intermediates and saddles, with protons passing directly or by way of the other molecules. It kept only paths on which the named etchant breaks the named bond, though a water may bind the centre too, and which leave the cluster's other bonds whole. So an attack by another of the molecules, on another bond or on a capping group may be faster. Most of that search ran on a quicker network that we taught to copy the potential, which then refined the lowest. All structures are closed shells, so no path by way of radicals, or of the solid's own electrons and holes, was searched.", "structures_and_vibrations": "B3LYP-D4 in PySCF, in a C-PCM continuum of water with SMD's radii (but at least 2 Å for metals), then converged the lowest candidates, followed each saddle downhill to both its ends by relaxations in short steps, and gave the vibrations, by differences of its forces. Its basis is def2-SVP on H to F, and def2-TZVP on heavier atoms without the main groups' f functions, with diffuse functions on N, chalcogens and halogens. Every structure, vibration and energy here is from DFT or beyond. ", "energies": "Final energies are single points by PySCF, in the def2-TZVPD basis with density fitting, in SMD's continuum of water at 25 °C, with SMD18's radii for Br and I and at least 2 Å for each metal. Elements past Kr have def2's scalar-relativistic core potentials, and there is no other relativity, no spin–orbit coupling and no counterpoise correction. The second continuum is C-PCM, with 1.2 times the van der Waals radii (1.32 Å for H, and at least 2.4 Å for metals) and no surface tensions. The values in a vacuum are on the same structures. There most ions with two or more negative charges don't bind their last electrons, which only the basis holds in. CCSD(T) is a composite estimate of its basis limit in a vacuum, with ωB97M-V's solvation energy added: Hartree–Fock in quadruple zeta, MP2's correlation extrapolated from triple and quadruple zeta (both by PySCF), and Psi4's DLPNO-CCSD(T) less its local MP2 in triple zeta, with its normal cut-offs, but for a tight one on pairs and looser ones on triples. The bases are jun-cc-pV(n+d)Z for H, B to F and Al to Cl, cc-pwCVnZ for the d block, and aug-cc-pwCVnZ less its highest diffuse shell for the heavier p block, with core potentials from Cu on. The d block's outer cores and the heavier p block's d shells are correlated, and other cores are frozen. On 14 small reactions of ours, the local approximation was 0.014 eV (0.6% of their mean size) from canonical CCSD(T) on average, and at most 0.04 eV (3%), and bound every complex a little too weakly.", "charges_and_bond_orders": "Charges, Wiberg's bond orders (both in intrinsic atomic orbitals) and frontier levels are ωB97M-V's in SMD. Atoms are numbered by their lines in that point's own structure, and angles are in degrees.", "free_energies": "A free energy adds to each method's energy the zero-point and thermal terms of a rigid rotor and harmonic oscillator, with Grimme's free-rotor entropy for soft modes, at 1 mol/L. Each state is the lowest arrangement that was found for it, with no symmetry number or entropy of conformers, so values are for one bond. Changes of conformer and of hydrogen bonds, the moves of protons away from an intermediate's centre or within the reactants' and products' complexes, and a metal's uptake of water are all taken to be fast.", "barriers_and_rates": "The barrier is the largest rise in free energy along the path, from the separate reactants, their complex, or any intermediate that is reached before that rise's top. B3LYP-D4, with estimated thermal terms, judges which minima off the path are so reached. But where such a minimum seemed deep enough to raise the barrier, and its way in lay within about 30 kJ/mol of that top, ωB97M-V at 25 °C settles it for all methods. Every method's barrier is along the path that is lowest by ωB97M-V, which needn't be its own lowest. Rates are Eyring's, with no tunnelling or recrossing. The continuum is that of pure water at 25 °C at every temperature, which is a rough stand-in for a hot or concentrated bath, and its own entropy is counted in the energy. Bringing molecules together costs a gas's entropy here, so a barrier from the separate reactants probably grows too fast with temperature, by roughly 15 kJ/mol in 100 K, and these rates give no reliable activation energy."}, "known_errors": "These calculations missed their check against measurements, in every method. On 31 measured rates of molecules in water, ωB97M-V's barriers are 13 kJ/mol (17%) off on average, which is over a hundredfold in rate. It orders 49 of 53 clearly different pairs of molecules' rates rightly, but its differences are about as far off as the measured ones are large. Against 19 etch rates of Si, Ge and their compounds, each taken as one site's barrier, it's 27 kJ/mol (30%) off, and orders only 16 of 21 clear pairs rightly, so it doesn't predict selectivities. Its 22 activation energies are 30 kJ/mol (51%) too low on average. No molecule tested an oxidation, fluoride's attack on Si, or any bond of Si or Ge but Si–O, and nothing tested HfO₂, ZrO₂, a low-k film or any III–V compound but AlN. For Si–Si and Si–H bonds, ωB97M-V's barriers are 4 kJ/mol (5%) off on average against five etch rates of silicon, in baths with no oxidant. The continuum alone hydrates a small ion too weakly, so with few waters the separate reactants lie too high, by tens of kJ/mol where there are none, and the levels above them are too low. The barrier can still be much higher, with so little water to carry a proton or hydrate the group that leaves. Water's own path also runs in such a bath, so a barrier above water's doesn't mean that this etchant slows the step. In our own tests, three new searches in place of the one, with an earlier and less thorough way of following them up, moved 102 barriers by 4 kJ/mol (6%) on average, 13 of them by over 10, and by at most 26. Converging and vibrating the structures again in a triple-zeta basis on every atom moved 21 smaller cases' barriers by 1.2 kJ/mol (1.4%) on average, and by at most 4. The forces leave out the grid's response. Adding it, on a finer grid, moved 34 structures' free energies by 0.3 kJ/mol on average (0.4% of a typical barrier), and by at most 3.", "separate_reactants": {"about": "The zero of every level is the cluster alone at 1 mol/L, and the etchant together with its waters at 1 mol/L, each in the continuum.", "cluster": {"centre": "Si2", "centre's_charge": -0.0, "centre's_neighbours": [{"atoms": "Si2–Si4", "group": "SiH₃, which leaves", "length_ang": 2.346, "bond_order": 1.0, "charge": 0.41}, {"atoms": "Si2–Si1", "group": "SiH₃", "length_ang": 2.346, "bond_order": 1.0, "charge": 0.41, "angle_from_the_leaving_atom": 110}, {"atoms": "Si2–Si3", "group": "SiH₃", "length_ang": 2.346, "bond_order": 1.0, "charge": 0.41, "angle_from_the_leaving_atom": 110}, {"atoms": "Si2–H8", "group": "H", "length_ang": 1.491, "bond_order": 0.96, "charge": -0.09, "angle_from_the_leaving_atom": 109}], "highest_filled_eV": -9.767, "lowest_empty_eV": 1.078}, "etchant_with_its_waters": {"molecules": "OH⁻ + H₂O", "highest_filled_eV": -9.357}}, "mechanism": "associative: the centre takes a new group, and the bond breaks afterwards", "lowest_path_found": [{"point": "the reactants' complex", "molecules": "Si₄H₁₀ + OH⁻ + H₂O", "free_energy_at_25_C_kJ_per_mol": {"ωB97M-V": 27.5, "PBE0-D3(BJ)": 28.7, "r²SCAN-D4": 26.4, "LC-ωPBE-D3(BJ)": 29.1, "CCSD(T)": 29.0, "ωB97M-V in C-PCM": 32.6}, "energy_without_thermal_terms_by_ωB97M-V_kJ_per_mol": -14.3, "centre": "Si2", "centre's_charge": -0.01, "centre's_neighbours": [{"atoms": "Si2–Si4", "group": "SiH₃, which leaves", "length_ang": 2.348, "bond_order": 1.0, "charge": 0.41}, {"atoms": "Si2–Si1", "group": "SiH₃", "length_ang": 2.345, "bond_order": 1.0, "charge": 0.41, "angle_from_the_leaving_atom": 109}, {"atoms": "Si2–Si3", "group": "SiH₃", "length_ang": 2.347, "bond_order": 1.0, "charge": 0.41, "angle_from_the_leaving_atom": 114}, {"atoms": "Si2–H10", "group": "H", "length_ang": 1.492, "bond_order": 0.96, "charge": -0.09, "angle_from_the_leaving_atom": 108}]}, {"point": "saddle 1", "what": "Between the two ends of its descents, Si2–O5 forms.", "unstable_mode_per_cm": "105i", "that_mode_mostly_changes": ["Si2–O5"], "free_energy_at_25_C_kJ_per_mol": {"ωB97M-V": 32.1, "PBE0-D3(BJ)": 38.6, "r²SCAN-D4": 33.8, "LC-ωPBE-D3(BJ)": 40.9, "CCSD(T)": 39.9, "ωB97M-V in C-PCM": 16.5}, "energy_without_thermal_terms_by_ωB97M-V_kJ_per_mol": -20.6, "centre": "Si2", "centre's_charge": 0.14, "centre's_neighbours": [{"atoms": "Si2–Si4", "group": "SiH₃, which leaves", "length_ang": 2.336, "bond_order": 0.98, "charge": 0.4}, {"atoms": "Si2–Si1", "group": "SiH₃", "length_ang": 2.335, "bond_order": 0.98, "charge": 0.4, "angle_from_the_leaving_atom": 118}, {"atoms": "Si2–Si3", "group": "SiH₃", "length_ang": 2.34, "bond_order": 0.98, "charge": 0.4, "angle_from_the_leaving_atom": 116}, {"atoms": "Si2–O5", "group": "OH", "length_ang": 2.256, "bond_order": 0.17, "charge": -0.99, "hydrogen_bonds_accepted": 1, "angle_from_the_leaving_atom": 81}, {"atoms": "Si2–H10", "group": "H", "length_ang": 1.542, "bond_order": 0.82, "charge": -0.24, "angle_from_the_leaving_atom": 100}]}, {"point": "intermediate 1", "what": "an adduct", "molecules": "Si₄H₁₁O⁻ + H₂O", "free_energy_at_25_C_kJ_per_mol": {"ωB97M-V": 7.1, "PBE0-D3(BJ)": 10.7, "r²SCAN-D4": 9.9, "LC-ωPBE-D3(BJ)": 22.7, "CCSD(T)": 15.1, "ωB97M-V in C-PCM": -13.3}, "energy_without_thermal_terms_by_ωB97M-V_kJ_per_mol": -42.1, "centre": "Si2", "centre's_charge": 0.5, "centre's_neighbours": [{"atoms": "Si2–Si4", "group": "SiH₃, which leaves", "length_ang": 2.333, "bond_order": 0.97, "charge": 0.32}, {"atoms": "Si2–Si1", "group": "SiH₃", "length_ang": 2.784, "bond_order": 0.52, "charge": -0.01, "angle_from_the_leaving_atom": 82}, {"atoms": "Si2–Si3", "group": "SiH₃", "length_ang": 2.332, "bond_order": 0.97, "charge": 0.34, "angle_from_the_leaving_atom": 113}, {"atoms": "Si2–O5", "group": "OH", "length_ang": 1.781, "bond_order": 0.49, "charge": -0.92, "hydrogen_bonds_accepted": 1, "angle_from_the_leaving_atom": 103}, {"atoms": "Si2–H10", "group": "H", "length_ang": 1.488, "bond_order": 0.89, "charge": -0.16, "angle_from_the_leaving_atom": 119}]}, {"point": "saddle 2", "what": "Between the two ends of its descents, Si2–Si4 breaks.", "unstable_mode_per_cm": "112i", "that_mode_mostly_changes": ["Si2–Si4"], "free_energy_at_25_C_kJ_per_mol": {"ωB97M-V": 24.4, "PBE0-D3(BJ)": 26.0, "r²SCAN-D4": 23.1, "LC-ωPBE-D3(BJ)": 40.3, "CCSD(T)": 31.4, "ωB97M-V in C-PCM": 2.9}, "energy_without_thermal_terms_by_ωB97M-V_kJ_per_mol": -22.7, "centre": "Si2", "centre's_charge": 0.51, "centre's_neighbours": [{"atoms": "Si2–Si4", "group": "SiH₃, which leaves", "length_ang": 2.714, "bond_order": 0.53, "charge": -0.01}, {"atoms": "Si2–Si1", "group": "SiH₃", "length_ang": 2.349, "bond_order": 0.94, "charge": 0.33, "angle_from_the_leaving_atom": 85}, {"atoms": "Si2–Si3", "group": "SiH₃", "length_ang": 2.347, "bond_order": 0.95, "charge": 0.32, "angle_from_the_leaving_atom": 88}, {"atoms": "Si2–O5", "group": "OH", "length_ang": 1.73, "bond_order": 0.61, "charge": -0.88, "hydrogen_bonds_accepted": 1, "angle_from_the_leaving_atom": 86}, {"atoms": "Si2–H10", "group": "H", "length_ang": 1.541, "bond_order": 0.73, "charge": -0.26, "angle_from_the_leaving_atom": 172}]}, {"point": "intermediate 2", "what": "an intermediate with the bond broken and a new group on the centre", "molecules": "Si₃H₈O + SiH₃⁻ + H₂O", "free_energy_at_25_C_kJ_per_mol": {"ωB97M-V": 15.5, "PBE0-D3(BJ)": 22.8, "r²SCAN-D4": 17.4, "LC-ωPBE-D3(BJ)": 35.5, "CCSD(T)": 22.8, "ωB97M-V in C-PCM": -5.7}, "energy_without_thermal_terms_by_ωB97M-V_kJ_per_mol": -26.0, "centre": "Si2", "centre's_charge": 0.67, "centre's_neighbours": [{"atoms": "Si2–Si4", "group": "SiH₃, which leaves", "length_ang": 4.076, "bond_order": 0.03, "charge": -0.24}, {"atoms": "Si2–Si1", "group": "SiH₃", "length_ang": 2.348, "bond_order": 0.97, "charge": 0.36, "angle_from_the_leaving_atom": 141}, {"atoms": "Si2–Si3", "group": "SiH₃", "length_ang": 2.353, "bond_order": 0.96, "charge": 0.33, "angle_from_the_leaving_atom": 67}, {"atoms": "Si2–O6", "group": "OH", "length_ang": 1.666, "bond_order": 0.76, "charge": -0.91, "hydrogen_bonds_accepted": 1, "angle_from_the_leaving_atom": 48}, {"atoms": "Si2–H10", "group": "H", "length_ang": 1.493, "bond_order": 0.9, "charge": -0.17, "angle_from_the_leaving_atom": 110}]}, {"point": "saddle 3", "what": "Between the two ends of its descents, H17 moves from O5 to Si4.", "unstable_mode_per_cm": "1020i", "that_mode_mostly_changes": ["O5–H17", "Si4–H17"], "free_energy_at_25_C_kJ_per_mol": {"ωB97M-V": 19.1, "PBE0-D3(BJ)": 22.2, "r²SCAN-D4": 10.9, "LC-ωPBE-D3(BJ)": 35.5, "CCSD(T)": 26.1, "ωB97M-V in C-PCM": -0.8}, "energy_without_thermal_terms_by_ωB97M-V_kJ_per_mol": -15.0, "centre": "Si2", "centre's_charge": 0.69, "centre's_neighbours": [{"atoms": "Si2–Si4", "group": "SiH₃, which leaves", "length_ang": 4.013, "bond_order": 0, "charge": -0.03}, {"atoms": "Si2–Si1", "group": "SiH₃", "length_ang": 2.359, "bond_order": 0.95, "charge": 0.31, "angle_from_the_leaving_atom": 69}, {"atoms": "Si2–Si3", "group": "SiH₃", "length_ang": 2.353, "bond_order": 0.96, "charge": 0.34, "angle_from_the_leaving_atom": 136}, {"atoms": "Si2–O5", "group": "OH", "length_ang": 1.644, "bond_order": 0.82, "charge": -0.97, "hydrogen_bonds_accepted": 1, "angle_from_the_leaving_atom": 45}, {"atoms": "Si2–H10", "group": "H", "length_ang": 1.497, "bond_order": 0.89, "charge": -0.18, "angle_from_the_leaving_atom": 116}], "other_changing_bonds": [{"atoms": "Si4–H17", "length_ang": 1.872, "bond_order": 0.5}, {"atoms": "O5–H17", "length_ang": 1.202, "bond_order": 0.42}]}, {"point": "the products' complex", "molecules": "Si₃H₇O⁻ + SiH₄ + H₂O", "free_energy_at_25_C_kJ_per_mol": {"ωB97M-V": -70.9, "PBE0-D3(BJ)": -49.5, "r²SCAN-D4": -64.9, "LC-ωPBE-D3(BJ)": -54.6, "CCSD(T)": -65.5, "ωB97M-V in C-PCM": -81.1}, "energy_without_thermal_terms_by_ωB97M-V_kJ_per_mol": -109.9, "centre": "Si2", "centre's_charge": 0.75, "centre's_neighbours": [{"atoms": "Si2–Si4", "group": "SiH₄, which leaves", "length_ang": 4.11, "bond_order": 0, "charge": 0.57}, {"atoms": "Si2–Si1", "group": "SiH₃", "length_ang": 2.37, "bond_order": 0.92, "charge": 0.28}, {"atoms": "Si2–Si3", "group": "SiH₃", "length_ang": 2.367, "bond_order": 0.91, "charge": 0.28}, {"atoms": "Si2–O5", "group": "O", "length_ang": 1.602, "bond_order": 0.97, "charge": -1.13, "hydrogen_bonds_accepted": 1}, {"atoms": "Si2–H10", "group": "H", "length_ang": 1.509, "bond_order": 0.85, "charge": -0.2}]}], "barrier": {"at_25_C_kJ_per_mol": {"ωB97M-V": 32.1, "PBE0-D3(BJ)": 38.6, "r²SCAN-D4": 33.8, "LC-ωPBE-D3(BJ)": 40.9, "CCSD(T)": 39.9, "ωB97M-V in C-PCM": 32.6}, "range_over_the_methods_kJ_per_mol": 8.8, "that_range_as_percent_of_ωB97M-V's_barrier": 27, "by_ωB97M-V_it_runs": "from the separate reactants to saddle 1", "its_parts_by_ωB97M-V_kJ_per_mol": {"energy_in_a_vacuum": -152.8, "the_continuum": 132.2, "zero_point_energy": 9.2, "thermal_enthalpy": -0.8, "minus_T_times_entropy": 44.3}, "the_same_rise_by_the_structures'_B3LYP-D4_kJ_per_mol": 45.1}, "rates": [{"celsius": 25, "barrier_by_ωB97M-V_kJ_per_mol": 32.1, "log10_of_the_rate_per_second_with_1_mol_per_L_of_etchant": {"ωB97M-V": 7.2, "PBE0-D3(BJ)": 6.0, "r²SCAN-D4": 6.9, "LC-ωPBE-D3(BJ)": 5.6, "CCSD(T)": 5.8, "ωB97M-V in C-PCM": 7.1}, "log10_of_the_dilute_rate_constant_from_the_separate_reactants_by_ωB97M-V_L_per_mol_s": 7.2}, {"celsius": 80, "barrier_by_ωB97M-V_kJ_per_mol": 40.5, "log10_of_the_rate_per_second_with_1_mol_per_L_of_etchant": {"ωB97M-V": 6.9, "PBE0-D3(BJ)": 5.9, "r²SCAN-D4": 6.6, "LC-ωPBE-D3(BJ)": 5.6, "CCSD(T)": 5.7, "ωB97M-V in C-PCM": 7.0}}], "net_reaction": {"about": "That bond's reaction with the neutral reagent, between separate molecules in the continuum with no explicit water, each at 1 mol/L but for water, which is pure. Against eight measured equilibria, ωB97M-V's net reactions are 28 kJ/mol (109%) too favourable for the four in which HF replaces a borate's OH, and 6 (47%) off on average for the rest.", "smiles": "O + [SiH3][SiH]([SiH3])[SiH3] >> O[SiH]([SiH3])[SiH3] + [SiH4]", "free_energy_at_25_C_kJ_per_mol": {"ωB97M-V": -60.4, "PBE0-D3(BJ)": -39.5, "r²SCAN-D4": -52.9, "LC-ωPBE-D3(BJ)": -45.9, "CCSD(T)": -53.1, "ωB97M-V in C-PCM": -64.4}, "energy_without_thermal_terms_by_ωB97M-V_kJ_per_mol": -42.9}, "starts_in_the_search": 10213, "series": ["Si–SiH₃, with H or SiH₃ on the centre, in which what changes is the number of SiH₃ groups on the centre", "SiH–SiH₃, with SiH₃ or GeH₃ on the centre, in which what changes is the number of GeH₃ groups on the centre", "MH with three M′H₃ groups, one of which leaves, in which what changes is the elements M and M′", "SiH–SiH₃, with SiH₃ or OSiH₃ on the centre, in which what changes is the number of OSiH₃ groups on the centre", "SiH(SiH₃)₂–SiH₃ with each etchant"], "structures_ang": {"the separate cluster": ["Si -0.854 -2.035 -0.219", "Si -0.554 0.232 0.304", "Si -0.176 1.452 -1.663", "Si 1.281 0.477 1.745", "H 0.366 -2.557 -0.890", "H -1.093 -2.835 1.012", "H -2.010 -2.222 -1.136", "H -1.780 0.748 0.977", "H 1.048 0.942 -2.337", "H 0.017 2.896 -1.365", "H -1.322 1.314 -2.602", "H 1.491 1.907 2.096", "H 1.077 -0.292 3.001", "H 2.510 -0.028 1.078"], "the reactants' complex": ["Si -2.319 -1.099 -0.741", "Si -1.154 0.038 0.947", "Si -0.592 2.188 0.190", "Si 0.690 -1.248 1.621", "O 1.742 -0.302 -2.377", "O 2.939 0.889 -0.476", "H -2.741 -2.450 -0.285", "H -3.529 -0.344 -1.161", "H -1.431 -1.259 -1.925", "H -2.053 0.195 2.128", "H 0.361 2.853 1.116", "H 0.011 2.134 -1.165", "H -1.827 3.015 0.118", "H 1.635 -0.452 2.447", "H 0.206 -2.393 2.440", "H 1.418 -1.793 0.448", "H 0.839 -0.548 -2.129", "H 3.376 0.197 0.040", "H 2.428 0.380 -1.234"], "saddle 1": ["Si -0.383 2.004 -0.809", "Si -0.970 -0.190 -0.268", "Si 0.285 -1.913 -1.234", "Si -1.848 -0.605 1.857", "O 0.927 -0.007 0.940", "O 3.207 0.521 -0.186", "H 0.901 2.051 -1.565", "H -1.392 2.709 -1.659", "H -0.201 2.845 0.408", "H -2.254 -0.332 -1.110", "H -0.508 -2.697 -2.227", "H 1.477 -1.398 -1.963", "H 0.782 -2.888 -0.223", "H -3.336 -0.747 1.879", "H -1.516 0.489 2.814", "H -1.297 -1.864 2.433", "H 2.995 1.047 -0.971", "H 0.831 0.653 1.642", "H 2.301 0.323 0.241"], "intermediate 1": ["Si -2.118 1.094 -0.909", "Si 0.326 -0.155 -0.442", "Si 1.129 1.976 -0.946", "Si -0.559 -0.328 1.710", "O 1.818 -1.122 -0.329", "O 1.302 -3.687 0.444", "H -3.273 0.116 -0.795", "H -2.277 1.531 -2.355", "H -2.698 2.298 -0.190", "H -0.225 -1.022 -1.520", "H 2.619 2.125 -0.886", "H 0.739 2.413 -2.317", "H 0.572 2.971 0.013", "H 0.332 -1.011 2.704", "H -0.838 1.027 2.266", "H -1.841 -1.090 1.736", "H 2.485 -0.768 0.280", "H 1.001 -3.614 1.362", "H 1.506 -2.755 0.174"], "saddle 2": ["Si -0.878 2.374 -0.111", "Si -0.187 0.204 0.463", "Si -1.507 -1.296 -0.769", "Si 1.438 0.394 -1.703", "O 1.232 -0.273 1.331", "O 0.872 -2.406 3.035", "H 0.114 3.397 0.340", "H -1.005 2.549 -1.588", "H -2.185 2.786 0.493", "H -0.938 0.119 1.805", "H -0.799 -2.594 -0.985", "H -2.807 -1.649 -0.115", "H -1.837 -0.772 -2.126", "H 0.701 0.364 -3.018", "H 2.215 1.688 -1.813", "H 2.529 -0.632 -1.930", "H 2.013 -0.394 0.765", "H 0.034 -2.229 3.487", "H 0.998 -1.628 2.439"], "intermediate 2": ["Si 0.220 2.337 -1.765", "Si -0.907 0.574 -0.698", "Si -0.162 -1.469 -1.596", "Si -0.340 -2.278 2.158", "O 1.317 2.401 1.851", "O -0.628 0.678 0.941", "H -0.174 3.663 -1.217", "H -0.099 2.323 -3.219", "H 1.692 2.189 -1.612", "H -2.366 0.706 -0.992", "H -0.267 -1.389 -3.082", "H 1.266 -1.709 -1.259", "H -0.959 -2.644 -1.155", "H -1.492 -3.253 1.947", "H -0.115 -2.541 3.643", "H 0.778 -3.162 1.619", "H 0.631 1.761 1.545", "H -0.540 -0.248 1.407", "H 2.146 2.061 1.484"], "saddle 3": ["Si -2.008 0.573 -0.722", "Si 0.292 0.384 -1.215", "Si 1.272 2.478 -0.784", "Si -0.987 -2.710 0.998", "O 1.018 -0.801 -0.336", "O 2.809 -0.060 1.553", "H -2.798 -0.647 -1.045", "H -2.579 1.694 -1.524", "H -2.233 0.897 0.713", "H 0.400 0.136 -2.687", "H 2.730 2.492 -1.088", "H 0.628 3.536 -1.613", "H 1.105 2.859 0.646", "H -0.459 -3.759 1.954", "H -2.077 -2.084 1.840", "H -1.812 -3.570 0.066", "H 0.254 -1.562 0.194", "H 2.304 0.479 2.180", "H 2.142 -0.337 0.871"], "the products' complex": ["Si -2.432 0.668 -0.222", "Si -0.470 0.256 -1.487", "Si 1.000 2.025 -0.927", "Si 0.016 -1.587 2.155", "O 0.171 -1.205 -1.338", "O 2.723 -1.364 -0.853", "H -2.176 0.930 1.223", "H -3.409 -0.459 -0.284", "H -3.135 1.876 -0.751", "H -0.912 0.587 -2.891", "H 2.205 2.083 -1.807", "H 0.316 3.347 -1.053", "H 1.501 1.935 0.474", "H 1.035 -2.561 1.695", "H -1.288 -1.879 1.517", "H 0.452 -0.210 1.832", "H -0.133 -1.712 3.629", "H 1.722 -1.300 -1.017", "H 2.815 -1.431 0.108"]}, "run_times": ["search by a learned potential (OrbMol-v2) plus a model of solvation, 3 runs (12 to 19 atoms): 17 to 890 s each on 16 vCPUs (AMD EPYC, Intel Xeon).", "convergence of saddles, with the descents to their ends, by B3LYP-D4 in C-PCM water, in PySCF, 3 runs (19 atoms): 315 to 392 s each on 8 vCPUs (AMD EPYC, Intel Xeon).", "relaxation of the lowest candidates by B3LYP-D4 in C-PCM water, in PySCF, 4 runs (19 atoms): 168 to 285 s each on 8 vCPUs (AMD EPYC, Intel Xeon).", "vibrations by B3LYP-D4 in C-PCM water, in PySCF, 8 runs (14 to 19 atoms): 98 to 306 s each on 16 vCPUs (AMD EPYC, Intel Xeon).", "relaxation of the lowest candidates by B3LYP-D4 in C-PCM water, in PySCF, 5 runs (3 to 14 atoms): 15 to 125 s each on 4 vCPUs (AMD EPYC).", "search by a learned potential (OrbMol-v2) plus a model of solvation, 3 runs (3 to 5 atoms): 10 to 234 s each on 4 vCPUs (AMD EPYC).", "vibrations by B3LYP-D4 in C-PCM water, in PySCF, 4 runs (3 to 12 atoms): 7 to 205 s each on 4 vCPUs (AMD EPYC).", "def2-TZVPD single points in PySCF, in four functionals in SMD water, and in ωB97M-V also in C-PCM and a vacuum, 12 runs (3 to 19 atoms): 18 to 341 s each on 4 vCPUs (AMD EPYC, Intel Xeon)."]}